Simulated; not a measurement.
{"formula": "Zn2SnO4", "space_group": "P4_122", "property": "a dopant's or impurity's charge states, levels and formation energy", "of": {"defect": "Cu on Sn's site"}, "series": ["Guests on Sn's site in Zn2SnO4 (P4_122)", "Cu on Sn's site in different crystals"], "results": {"r²SCAN": {"method": {"name": "r²SCAN supercell at one k-point, searched from several starting structures in PBEsol, corrected for its size, and set against HSE06's band edges", "program": "VASP 6.6.1 for the supercells and the alignment of the band edges, and our DFT code for the host's permittivities, gap in HSE06 and competing phases, with our own scripts for the search, the relaxations and the size correction", "known_error": "As it's run here, against 45 measured levels of 3d metals on a site (19 in Si or Ge), this method was 0.21 eV off on average, or 17% of the gap (101% at worst), and mostly too high, where guessing mid-gap is 24% off. Any that it didn't find in the gap (8) count as at its edge. That missed our pass mark, since it often mistook the change from one guest to another. As it's run here, 30 levels of 3d metals were 0.19 eV from measured ones on average, or 22% of their mean depth, and mostly too high. Any that it didn't find in the gap (1) count as at its edge. The tests of the method as it's run here weren't blind: the calculation, and our rules for which values count, were refined after results on those cases had been seen, though nothing was fitted to them. With earlier builds and no larger supercell, a blind test passed our mark on 28 levels of Ti to Cu, nearly all in tetrahedral semiconductors, whose depths were 0.18 eV from measured ones on average (21% of the mean depth), though both in gaps of over 3.5 eV were 0.8 eV too high. Formation energies were checked only for 8 interstitial 3d metals in Si, and were 0.43 eV (16%) from measured ones on average, and mostly too low.", "formation_energies": "They are VASP's, and aren't shifted to our DFT code's, since no repeat in that code gave one. Only one of the host's elements is set by our DFT code's formation energy of the host. VASP's PAW files here are lighter, and on 247 binary compounds such files' formation energies differed from our DFT code's by 2% on average, but by up to 0.6 eV an ion in oxides."}, "values": {"stable_charges": null, "transition_levels": null, "formation_energy_with_fermi_level_at_valence_band_top_eV": null, "formation_energy_with_fermi_level_in_mid_gap_eV": null}}, "HSE06": {"method": {"name": "HSE06 supercell at one k-point, with the atoms relaxed from where r²SCAN left them after a search in PBEsol, and also from where the other hybrid did, and corrected for its size", "program": "Our DFT code, after the semilocal runs in VASP 6.6.1, with our own scripts for the search, the relaxations and the size correction", "known_error": "As it's run here, against 45 measured levels of 3d metals on a site (19 in Si or Ge), this method was 0.18 eV off on average, or 16% of the gap (101% at worst), where guessing mid-gap is 24% off. Any that it didn't find in the gap (7) count as at its edge. That missed our pass mark, since it often mistook the change from one guest to another. As it's run here, 30 levels of 3d metals were 0.18 eV from measured ones on average, or 21% of their mean depth. Any that it didn't find in the gap (5) count as at its edge. The tests of the method as it's run here weren't blind: the calculation, and our rules for which values count, were refined after results on those cases had been seen, though nothing was fitted to them."}, "values": {"stable_charges": null, "transition_levels": null}}, "DD-RSH-CAM": {"method": {"name": "DD-RSH-CAM supercell at one k-point, with the atoms relaxed from where r²SCAN left them after a search in PBEsol, and also from where the other hybrid did, and corrected for its size", "program": "Our DFT code, after the semilocal runs in VASP 6.6.1, with our own scripts for the search, the relaxations and the size correction", "known_error": "As it's run here, against 42 measured levels of 3d metals on a site (19 in Si or Ge), this method was 0.23 eV off on average, or 19% of the gap (89% at worst), where guessing mid-gap is 24% off. Any that it didn't find in the gap (7) count as at its edge. That missed our pass mark, since it often mistook the change from one guest to another. It gave no value for 3 more. As it's run here, 27 levels of 3d metals were 0.44 eV from measured ones on average, or 51% of their mean depth. We count that as a miss. Any that it didn't find in the gap (7) count as at its edge. It gave no value for 3 more, which may be the harder ones. The tests of the method as it's run here weren't blind: the calculation, and our rules for which values count, were refined after results on those cases had been seen, though nothing was fitted to them."}, "values": {"stable_charges": null, "transition_levels": null}}}, "agreement": "No functional gave this defect settled charges or levels, so there are none to compare. At a charge of +1 their spins differ, with a net moment of 0 μB in r²SCAN, 4 μB in HSE06 and 4 μB in DD-RSH-CAM. At a charge of 0 their spins differ, with a net moment of 1 μB in r²SCAN, 1 μB in HSE06 and 3 μB in DD-RSH-CAM.", "explaining_quantities": {"about": "These are for the first supercell, and the charges that came out stable, except those whose energy is only an estimate. Each functional relaxes from the last one's structure, and stops once it's predicted to gain under 8 meV more (16 in r²SCAN, after its first step), so distances may be a few hundredths of an Å off its own minimum, or still the last one's. One k-point can split bonds that should be equal, by as much as 6% for a soft centre in a narrow gap, and so a splitting of that size doesn't show a real distortion. A guest's move off its site may be false too. Orbitals are Kohn–Sham ones at the supercell's one k-point, which misses the band edges, and count from that functional's own valence-band top with no correction for the cell's charge, so they aren't transition levels. The nearest atoms needn't all be bonded.", "host_band_edges_on_r²SCAN's_structure_with_the_mean_potentials_aligned": {"r²SCAN": {"valence_band_top_eV": 0.0, "conduction_band_bottom_eV": 2.01}, "HSE06": {"valence_band_top_eV": -0.96, "conduction_band_bottom_eV": 2.31}}, "r²SCAN": {"moments_and_shares": "within VASP's atomic spheres", "nearest_atoms_of_the_replaced_atom_Å": {"O": [2.04, 2.04, 2.08, 2.08, 2.11, 2.11]}, "by_charge": {"+1": {"is_settled": false, "nearest_atoms_Å": {"O": [1.94, 1.94, 1.95, 1.95, 1.98, 1.98]}, "guest_off_its_site_Å": 0.07, "largest_move_of_a_host_atom_Å": 0.14, "the_cell's_moment_μB": 0, "highest_filled_orbital": {"eV": -0.08, "percent_on_the_guest": 0}, "lowest_empty_orbital": {"eV": 0.24, "percent_on_the_guest": 32}}, "0": {"is_settled": false, "nearest_atoms_Å": {"O": [1.92, 1.93, 1.96, 1.99, 2.06, 2.06]}, "guest_off_its_site_Å": 0.06, "largest_move_of_a_host_atom_Å": 0.16, "the_cell's_moment_μB": 1, "moment_on_the_guest_μB": 0.55, "highest_filled_orbital": {"eV": 0.05, "percent_on_the_guest": 14}, "lowest_empty_orbital": {"eV": 0.41, "percent_on_the_guest": 27}}, "-1": {"is_settled": false, "nearest_atoms_Å": {"O": [1.99, 1.99, 2.03, 2.03, 2.07, 2.07]}, "guest_off_its_site_Å": 0.03, "largest_move_of_a_host_atom_Å": 0.1, "the_cell's_moment_μB": 2, "moment_on_the_guest_μB": 0.94, "highest_filled_orbital": {"eV": 0.33, "percent_on_the_guest": 16}, "lowest_empty_orbital": {"eV": 1.7, "percent_on_the_guest": 55}}, "-2": {"is_settled": false, "nearest_atoms_Å": {"O": [1.97, 2.06, 2.11, 2.12, 2.14, 2.32]}, "guest_off_its_site_Å": 0.03, "largest_move_of_a_host_atom_Å": 0.19, "the_cell's_moment_μB": 1, "moment_on_the_guest_μB": 0.68, "highest_filled_orbital": {"eV": 1.98, "percent_on_the_guest": 66}, "lowest_empty_orbital": {"eV": 2.84, "percent_on_the_guest": 47}}}}, "HSE06": {"moments_and_shares": "Hirshfeld's and Voronoi's, in our DFT code", "nearest_atoms_of_the_replaced_atom_Å": {"O": [2.03, 2.03, 2.07, 2.07, 2.1, 2.1]}, "by_charge": {"+1": {"is_settled": false, "nearest_atoms_Å": {"O": [1.98, 1.98, 2.0, 2.0, 2.0, 2.0]}, "guest_off_its_site_Å": 0.11, "largest_move_of_a_host_atom_Å": 0.19, "the_cell's_moment_μB": 4, "moment_on_the_guest_μB": 1.08, "highest_filled_orbital": {"eV": -0.03, "percent_on_the_guest": 0}, "lowest_empty_orbital": {"eV": 1.56, "percent_on_the_guest": 2}}, "0": {"is_settled": false, "nearest_atoms_Å": {"O": [1.91, 1.91, 1.95, 1.96, 2.04, 2.04]}, "guest_off_its_site_Å": 0.07, "largest_move_of_a_host_atom_Å": 0.17, "the_cell's_moment_μB": 1, "moment_on_the_guest_μB": 0.78, "highest_filled_orbital": {"eV": 0.04, "percent_on_the_guest": 6}, "lowest_empty_orbital": {"eV": 1.33, "percent_on_the_guest": 17}}, "-1": {"is_settled": false, "nearest_atoms_Å": {"O": [1.97, 1.97, 2.02, 2.01, 2.06, 2.06]}, "guest_off_its_site_Å": 0.02, "largest_move_of_a_host_atom_Å": 0.1, "the_cell's_moment_μB": 2, "moment_on_the_guest_μB": 1.06, "highest_filled_orbital": {"eV": 0.27, "percent_on_the_guest": 1}, "lowest_empty_orbital": {"eV": 3.24, "percent_on_the_guest": 53}}, "-2": {"is_settled": false, "nearest_atoms_Å": {"O": [1.96, 2.06, 2.11, 2.13, 2.13, 2.32]}, "guest_off_its_site_Å": 0.04, "largest_move_of_a_host_atom_Å": 0.19, "the_cell's_moment_μB": 1, "moment_on_the_guest_μB": 0.77, "highest_filled_orbital": {"eV": 1.42, "percent_on_the_guest": 37}, "lowest_empty_orbital": {"eV": 4.16, "percent_on_the_guest": 0}}}}, "DD-RSH-CAM": {"moments_and_shares": "Hirshfeld's and Voronoi's, in our DFT code", "nearest_atoms_of_the_replaced_atom_Å": {"O": [2.01, 2.02, 2.06, 2.06, 2.09, 2.09]}, "by_charge": {"+1": {"is_settled": false, "nearest_atoms_Å": {"O": [1.95, 1.95, 1.96, 1.96, 1.99, 1.99]}, "guest_off_its_site_Å": 0.12, "largest_move_of_a_host_atom_Å": 0.25, "the_cell's_moment_μB": 4, "moment_on_the_guest_μB": 1.34, "highest_filled_orbital": {"eV": -0.01, "percent_on_the_guest": 0}, "lowest_empty_orbital": {"eV": 4.01, "percent_on_the_guest": 1}}, "0": {"is_settled": false, "nearest_atoms_Å": {"O": [1.94, 1.96, 1.97, 1.99, 2.0, 2.01]}, "guest_off_its_site_Å": 0.09, "largest_move_of_a_host_atom_Å": 0.23, "the_cell's_moment_μB": 3, "moment_on_the_guest_μB": 1.34, "highest_filled_orbital": {"eV": 0.13, "percent_on_the_guest": 0}, "lowest_empty_orbital": {"eV": 4.1, "percent_on_the_guest": 2}}, "-1": {"is_settled": false, "nearest_atoms_Å": {"O": [1.94, 1.94, 1.99, 1.99, 2.03, 2.03]}, "guest_off_its_site_Å": 0.02, "largest_move_of_a_host_atom_Å": 0.11, "the_cell's_moment_μB": 2, "moment_on_the_guest_μB": 1.34, "highest_filled_orbital": {"eV": 0.37, "percent_on_the_guest": 1}, "lowest_empty_orbital": {"eV": 5.61, "percent_on_the_guest": 0}}, "-2": {"is_settled": false, "nearest_atoms_Å": {"O": [1.97, 2.07, 2.12, 2.12, 2.13, 2.29]}, "guest_off_its_site_Å": 0.04, "largest_move_of_a_host_atom_Å": 0.17, "the_cell's_moment_μB": 1, "moment_on_the_guest_μB": 0.88, "highest_filled_orbital": {"eV": 1.11, "percent_on_the_guest": 18}, "lowest_empty_orbital": {"eV": 5.67, "percent_on_the_guest": 0}}}}}, "structure": {"host": {"relaxed_in": "r²SCAN", "relaxed_by": "our DFT code", "cell": {"a": 6.133, "c": 8.615}, "sites": [["Zn", "4a", 0, 0.225, 0], ["Zn", "4c", 0.2538, 0.2538, 0.375], ["Sn", "4b", 0.5, 0.2339, 0], ["O", "8d", 0.0103, 0.2554, 0.7561], ["O", "8d", 0.2574, 0.4776, 0.9901]], "starting_structure": "a calculated one from the Alexandria database"}, "defect_in_r²SCAN": {"supercell_vectors_Å": [[6.133, 6.133, -8.615], [6.133, -6.133, -8.615], [-6.133, 6.133, -8.615]], "the_16_nearest_atoms_from_the_guest_by_charge_Å": {"+1, not settled": [["O", 1.4, -1.35, 0.04], ["O", -1.39, -1.35, -0.03], ["O", 0.1, 0.05, 1.95], ["O", -0.1, 0.04, -1.95], ["O", -1.42, 1.38, -0.04], ["O", 1.42, 1.38, 0.05], ["Zn", -3.03, -0.11, 0.03], ["Zn", 3.03, -0.11, -0.02], ["Zn", -1.63, -1.49, -2.11], ["Zn", 1.64, -1.49, 2.11], ["Sn", -1.6, 1.56, -2.12], ["Sn", 1.6, 1.56, 2.12], ["Zn", 1.48, -3.01, -1.06], ["Zn", -1.47, -3.01, 1.07], ["Zn", 1.51, 0.06, -3.2], ["Zn", -1.51, 0.06, 3.2]], "0, not settled": [["O", -1.38, -1.33, -0.04], ["O", 1.39, -1.34, 0.04], ["O", 1.4, 1.37, 0.06], ["O", -1.42, 1.39, -0.06], ["O", 0.12, 0.06, 2.06], ["O", -0.12, 0.07, -2.06], ["Zn", -3.01, -0.1, 0.02], ["Zn", 3.02, -0.11, -0.02], ["Zn", 1.61, -1.47, 2.12], ["Zn", -1.61, -1.46, -2.13], ["Sn", 1.58, 1.55, 2.14], ["Sn", -1.58, 1.55, -2.13], ["Zn", -1.47, -2.99, 1.06], ["Zn", 1.47, -2.99, -1.06], ["Zn", 1.5, 0.08, -3.2], ["Zn", -1.5, 0.07, 3.21]], "-1, not settled": [["O", 1.44, -1.37, 0.04], ["O", -1.44, -1.37, -0.04], ["O", 0.13, 0.1, 2.02], ["O", -0.13, 0.1, -2.02], ["O", -1.48, 1.45, -0.06], ["O", 1.48, 1.45, 0.06], ["Zn", 2.98, -0.08, -0.03], ["Zn", -2.98, -0.08, 0.04], ["Zn", 1.61, -1.44, 2.09], ["Zn", -1.61, -1.44, -2.09], ["Sn", -1.59, 1.58, -2.1], ["Sn", 1.59, 1.58, 2.11], ["Zn", 1.48, -2.97, -1.05], ["Zn", -1.48, -2.97, 1.05], ["Zn", 1.47, 0.1, -3.18], ["Zn", -1.47, 0.1, 3.19]], "-2, not settled": [["O", -1.46, -1.32, -0.04], ["O", 1.44, 1.46, 0.06], ["O", -0.19, 0.17, -2.09], ["O", 0.12, 0.13, 2.12], ["O", 1.56, -1.46, 0.09], ["O", -1.68, 1.61, -0.07], ["Zn", 2.94, -0.08, -0.03], ["Zn", 1.58, -1.41, 2.08], ["Zn", -2.96, -0.01, 0.06], ["Zn", -1.62, -1.37, -2.07], ["Sn", 1.54, 1.6, 2.1], ["Sn", -1.63, 1.63, -2.08], ["Zn", -1.5, -2.9, 1.05], ["Zn", 1.49, -2.96, -1.05], ["Zn", 1.43, 0.15, -3.18], ["Zn", -1.49, 0.14, 3.2]]}}}, "notes": {"on all the methods": ["Charges from +1 to −3 were calculated, in a supercell of 112 atoms whose images lie 12.2 Å apart. There, at one mean-value k-point, away from Γ, VASP relaxed 36 defect structures with PBEsol, and then, with r²SCAN, the best at each charge that the defect held. A relaxation stops, often at its first step in the second functional, once it is predicted to gain under 4 meV more in the first or 8 meV in the second (16 after its first step), and that gain is counted. One that runs out of steps may have up to 50 meV left. The size correction (after Kumagai and Oba) uses a static permittivity of 10.9.", "Only the nearest neighbours are listed, so longer bonds may be left out.", "Every value leaves out spin–orbit coupling, which in r²SCAN hardly changes the host's gap.", "The host was relaxed with its symmetry kept. On a coarser k-mesh that both codes took, VASP's gap with the supercell's PAW files differs from our DFT code's in HSE06 by −0.052 eV (−1.6%), and in DD-RSH-CAM by −0.070 eV (−1.5%). The conduction-band bottom is set by our DFT code's gap, so depths below it from VASP's cells would change by as much against VASP's own.", "DD-RSH-CAM's share of exact exchange comes from the electronic permittivity in r²SCAN, and wasn't made self-consistent. Fitted to the screening in the random-phase approximation on r²SCAN's bands, its inverse range is 1.46 Å⁻¹.", "The search can miss a lower structure. In the quickest 59 settled defects of a random sample, twelve further random starting structures at each charge that they held lowered the least energy at some Fermi level by over 0.1 eV in 8, in r²SCAN's first supercell, and by up to 1.3 eV (26% of that gap). This record's search had no such random structures.", "To scale any error here, 0.1 eV is 3.1% of this crystal's gap in HSE06. The tests and other runs of ours that the methods' notes cite mostly used earlier builds of the programs."], "on r²SCAN": ["The band edges are HSE06's, by our DFT code, 3.3 eV apart, with the top placed by VASP. Aligned by the mean electrostatic potential, HSE06's valence-band top lies 0.96 eV below r²SCAN's, and its conduction-band bottom 0.30 eV above r²SCAN's, whose gap is 2.01 eV with the supercell's settings. Unless it is said below, a deep level stays put while those edges move, so its depth changes by that edge's shift.", "The defect's levels aren't settled, since at a charge of −3 a run didn't finish or didn't settle.", "The study goes on without counting those runs of the defect, so none of the numbers below is settled. That leaves no calculated state at a charge of −3, though one there may be stable. It may lie far lower, so any formation energy below may be far too high, and any charge beyond those that were calculated is a guess. As the Fermi level rises through the gap, the defect's charge goes from +1 to 0, then −1, then −2. (+1/0) lies 0.90 eV above the valence-band top and 2.37 eV below the conduction-band bottom. (0/−1) lies 1.43 eV above the valence-band top and 1.84 eV below the conduction-band bottom. (−1/−2) lies 3.19 eV above the valence-band top and 0.09 eV below the conduction-band bottom.", "At a charge of −2, with one unpaired electron and 69% of the atoms' spin on one Cu, it has 6 O at 1.97 to 2.32 Å, where Sn had 6 O at 2.03 to 2.11 Å. At a charge of −1, with two unpaired electrons and 49% of the atoms' spin on one Cu, it has 6 O at 1.99 to 2.07 Å, where Sn had 6 O at 2.03 to 2.11 Å. At a charge of 0, with one unpaired electron and 47% of the atoms' spin on one Cu, it has 6 O at 1.92 to 2.06 Å, where Sn had 6 O at 2.03 to 2.11 Å. At a charge of +1, it has 6 O at 1.94 to 1.98 Å, where Sn had 6 O at 2.03 to 2.11 Å.", "Formation energy, not settled: 1.84 eV with the Fermi level in mid-gap (1.15 eV at the valence-band top and 0.12 eV at the conduction-band bottom), under the conditions of growth that favour the defect most, with chemical potentials, counted from the elements at 0 K, of −0.47 eV for Cu and −3.41 eV for Sn, in equilibrium with O₂ gas at 1000 K and 1 bar, solid CuO from the Materials Project and solid SnO₂ from the Materials Project. These energies put the crystal 7 meV per atom above its competing phases of other formulas, which is within the functional's error, so it is taken as level with them, which narrows the chemical potentials' range or fixes them.", "At a charge of 0 the defect can capture an electron from the conduction-band bottom, which frees 1.84 eV. Its luminescence isn't settled, since its levels aren't, so these numbers are only for information. The atoms then move, by 1.3 amu^½ Å in mass-weighted distance, and give 0.55 eV to phonons, so the emission peaks at 1.29 eV. Of that relaxation, 0.26 eV is the correction for the cell's size, mostly for the ions' polarisation beyond it. The motion and its forces are only those within the cell. By the forces that set off that motion, the phonons' mean energy is 59 meV, and so the Huang–Rhys factor is 9.3. That makes the band 0.43 eV wide at half its height in the cold, and 0.47 eV at 300 K. The two states' parabolas cross 0.76 eV up, which is the classical barrier to capture without light. Any error in HSE06's gap passes into these energies.", "At a charge of −1 at least one starting structure didn't settle, or moved atoms too far out for this cell, and is left out. Where Cu has a partly filled d or f shell, its levels are less sure, since r²SCAN misplaces such a shell. That near the conduction-band bottom, and at so high a charge, (−1/−2) may not lie in the gap at all, given the error of the correction for the cell's size.", "The chemical potentials rest on energies at 0 K in r²SCAN, by our DFT code, of the elements, the host and any competing phases, each relaxed within its symmetry and searched for lower magnetic states in small cells. Those phases were picked from lists of known and predicted crystals by earlier calculations and learned potentials' estimates, so one may have been missed. Unmeasured cells that seem to be only the host with a little of the guest weren't counted."], "on HSE06": ["The defect's levels aren't settled, since at a charge of −3 a run didn't finish or didn't settle. The study goes on without counting those runs of the defect, so none of the numbers below is settled. That leaves no calculated state at a charge of −3, though one there may be stable. It may lie far lower, so any formation energy below may be far too high, and any charge beyond those that were calculated is a guess.", "Our DFT code then relaxed the perfect cell and six of the defect's structures in HSE06, on the same lattice. The perfect cell's atoms moved by up to 0.02 Å, which gained 0.13 eV, and the defect's structures were given the same moves beforehand. The valence-band top and the gap of 3.31 eV are HSE06's by our DFT code for the crystal's own cell, whose atoms were relaxed likewise, but on a k-mesh and with its symmetry kept. That widened the gap by 0.04 eV.", "At each structure's end our DFT code searched for a lower electronic state, with the net spin free. The atoms were held in that search, so it can miss a state that is lower only once they have moved. For the states that count it found none more than 0.03 eV lower.", "At a charge of +1 the defect was also relaxed from the structure and spin that it has in DD-RSH-CAM, which gave the state that counts, whose gain on relaxing is from there. At a charge of 0 the defect was also relaxed from the structure and spin that it has in DD-RSH-CAM, which gave no clearly lower state that it holds tightly.", "As the Fermi level rises through the gap, the defect's charge goes from +1 to 0, then −1, then −2. (+1/0) lies 0.49 eV above the valence-band top and 2.82 eV below the conduction-band bottom. (0/−1) lies 0.81 eV above the valence-band top and 2.50 eV below the conduction-band bottom. (−1/−2) lies 2.66 eV above the valence-band top and 0.65 eV below the conduction-band bottom.", "Counting from the valence-band top, the study from r²SCAN's energies, in HSE06's gap of 3.27 eV on r²SCAN's structure, has (+1/0) at 0.90 eV; (0/−1) at 1.43 eV; (−1/−2) at 3.19 eV.", "At a charge of −2, with one unpaired electron and 77% of the atoms' spin on one Cu, it has 6 O at 1.96 to 2.32 Å, where Sn had 6 O at 2.02 to 2.10 Å. At a charge of −1, with two unpaired electrons and 53% of the atoms' spin on one Cu, it has 6 O at 1.97 to 2.06 Å, where Sn had 6 O at 2.02 to 2.10 Å. At a charge of 0, with one unpaired electron and 44% of the atoms' spin on one Cu, it has 6 O at 1.91 to 2.04 Å, where Sn had 6 O at 2.02 to 2.10 Å. At a charge of +1, with four unpaired electrons and 72% of the atoms' spin on one Cu and two O, it has 6 O at 1.99 Å, where Sn had 6 O at 2.02 to 2.10 Å.", "The defect's own relaxation in HSE06 gained 0.05 eV at +1, 0.04 eV at 0, 0.02 eV at −1 and 0.03 eV at −2.", "At a charge of 0 the defect can capture an electron from the conduction-band bottom, which frees 2.50 eV. Its luminescence isn't settled, since its levels aren't, so these numbers are only for information. The atoms then move, by 1.5 amu^½ Å in mass-weighted distance, and give 0.72 eV to phonons, so the emission peaks at 1.78 eV. Of that relaxation, 0.28 eV is the correction for the cell's size, mostly for the ions' polarisation beyond it. The motion and its forces are only those within the cell. By the forces that set off that motion, the phonons' mean energy is 62 meV, and so the Huang–Rhys factor is 12. That makes the band 0.50 eV wide at half its height in the cold, and 0.54 eV at 300 K. The two states' parabolas cross 1.1 eV up, which is the classical barrier to capture without light. Any error in HSE06's gap passes into these energies.", "At a charge of −1 at least one starting structure didn't settle, or moved atoms too far out for this cell, and is left out. Where Cu has a partly filled d or f shell, its levels are less sure, since its starting structures and spins come from semilocal functionals, and a hybrid too can misplace such a shell."], "on DD-RSH-CAM": ["The defect's levels aren't settled, since at a charge of −3 a run didn't finish or didn't settle. The study goes on without counting those runs of the defect, so none of the numbers below is settled. That leaves no calculated state at a charge of −3, though one there may be stable. It may lie far lower, so any formation energy below may be far too high, and any charge beyond those that were calculated is a guess.", "Our DFT code then relaxed the perfect cell and six of the defect's structures in DD-RSH-CAM, on the same lattice. The perfect cell's atoms moved by up to 0.04 Å, which gained 0.55 eV, and the defect's structures were given the same moves beforehand. The valence-band top and the gap of 4.78 eV are DD-RSH-CAM's by our DFT code for the crystal's own cell, whose atoms were relaxed likewise, but on a k-mesh and with its symmetry kept. That widened the gap by 0.08 eV. DD-RSH-CAM's share of exact exchange falls from 100% at short range to 24% at long range, which is the inverse of the crystal's electronic permittivity, and is half way between at 0.3 Å.", "At each structure's end our DFT code searched for a lower electronic state, with the net spin free. The atoms were held in that search, so it can miss a state that is lower only once they have moved. At a charge of +1 the state that counts is that search's, with four unpaired electrons, and lies 2.76 eV below the state with no net spin from which the search began, which is part of its gain on relaxing. At a charge of 0 the state that counts is that search's, with three unpaired electrons, and lies 0.09 eV below the state with one unpaired electron from which the search began, which is part of its gain on relaxing.", "At a charge of +1 the defect was also relaxed from the structure and spin that it has in HSE06, which gave no clearly lower state that it holds tightly. At a charge of 0 the defect was also relaxed from the structure and spin that it has in HSE06, which gave no clearly lower state that it holds tightly.", "As the Fermi level rises through the gap, the defect's charge goes from +1 to 0, then −1, then −2. (+1/0) lies 1.78 eV above the valence-band top and 3.00 eV below the conduction-band bottom. (0/−1) lies 2.10 eV above the valence-band top and 2.68 eV below the conduction-band bottom. (−1/−2) lies 3.30 eV above the valence-band top and 1.47 eV below the conduction-band bottom.", "Counting from the valence-band top, the study from r²SCAN's energies, in HSE06's gap of 3.3 eV, has (+1/0) at 0.90 eV; (0/−1) at 1.43 eV; (−1/−2) at 3.19 eV. That puts (+1/0) 2.37 eV, (0/−1) 1.84 eV and (−1/−2) 0.09 eV below HSE06's conduction-band bottom.", "At a charge of −2, with one unpaired electron and 88% of the atoms' spin on one Cu, it has 6 O at 1.97 to 2.29 Å, where Sn had 6 O at 2.01 to 2.09 Å. At a charge of −1, with two unpaired electrons and 66% of the atoms' spin on one Cu, it has 6 O at 1.94 to 2.03 Å, where Sn had 6 O at 2.01 to 2.09 Å. At a charge of 0, with three unpaired electrons and 76% of the atoms' spin on one Cu and one O, it has 6 O at 1.94 to 2.01 Å, where Sn had 6 O at 2.01 to 2.09 Å. At a charge of +1, with four unpaired electrons and 82% of the atoms' spin on one Cu and two O, it has 6 O at 1.95 to 1.99 Å, where Sn had 6 O at 2.01 to 2.09 Å.", "The defect's own relaxation in DD-RSH-CAM gained 3.01 eV at +1, 0.73 eV at 0, 0.03 eV at −1 and 0.05 eV at −2.", "At a charge of 0 the defect can capture an electron from the conduction-band bottom, which frees 2.68 eV. Its luminescence isn't settled, since its levels aren't, so these numbers are only for information. The atoms then move, by 3.4 amu^½ Å in mass-weighted distance, and give 1.36 eV to phonons, so the emission peaks at 1.32 eV. Of that relaxation, 0.30 eV is the correction for the cell's size, mostly for the ions' polarisation beyond it. The motion and its forces are only those within the cell. By the forces that set off that motion, the phonons' mean energy is 45 meV, and so the Huang–Rhys factor is 31. That makes the band 0.58 eV wide at half its height in the cold, and 0.70 eV at 300 K. The two states' parabolas cross 0.32 eV up, which is the classical barrier to capture without light. Any error in DD-RSH-CAM's gap passes into these energies.", "At a charge of −1 at least one starting structure didn't settle, or moved atoms too far out for this cell, and is left out. Where Cu has a partly filled d or f shell, its levels are less sure, since its starting structures and spins come from semilocal functionals, and a hybrid too can misplace such a shell."]}, "run_times": ["HSE06 single point, with a search for lower states, in our DFT code (112 atoms): 18 s on one H100.", "HSE06 relaxation, with a search for lower states, in our DFT code (112 atoms): 21 s on one H200.", "HSE06 band edges of the host in our DFT code (28 atoms): 30 s on 16 vCPUs (AMD EPYC).", "HSE06 relaxation of the host's own cell in our DFT code (28 atoms): 87 s on 8 vCPUs (AMD EPYC).", "HSE06 band edges of the host in our DFT code (28 atoms): 61 s on 8 vCPUs (AMD EPYC).", "HSE06 relaxation, with a search for lower states, in our DFT code, 6 runs (112 atoms): 903 to 7,374 s each on 16 vCPUs (AMD EPYC, Intel Xeon).", "DD-RSH-CAM single point, with a search for lower states, in our DFT code, 2 runs (112 atoms): 419 to 966 s each on 16 vCPUs (AMD EPYC).", "DD-RSH-CAM relaxation, with a search for lower states, in our DFT code, 7 runs (112 atoms): 544 to 28,580 s each on 16 vCPUs (AMD EPYC, Intel Xeon).", "DD-RSH-CAM band edges of the host in our DFT code (28 atoms): 41 s on 16 vCPUs (AMD EPYC).", "DD-RSH-CAM relaxation of the host's own cell in our DFT code (28 atoms): 169 s on 8 vCPUs (Intel Xeon).", "DD-RSH-CAM band edges of the host in our DFT code (28 atoms): 123 s on 8 vCPUs (AMD EPYC).", "HSE06 single point, with a search for lower states, in our DFT code (112 atoms): 1,178 s on 16 vCPUs (Intel Xeon)."]}